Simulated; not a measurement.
{"formula": "V3Pd", "space_group": "Pm-3n", "property": "relaxed structure and formation energy", "method": {"name": "r²SCAN", "program": "dft", "known_error": "On magnetic metals in our tests, it missed measured formation enthalpies by 0.08 eV per atom and volumes by 2% on average."}, "notes": ["A learned potential took the relaxation's first steps, and DFT finished it. No distortion of lower symmetry was looked for, except any that an order of spins or orbitals brings, so the crystal may be unstable against one.", "The hull is built from a list of measured and predicted phases of these elements, in the same method. Most of those were relaxed by a learned potential and then loosely by DFT, which in a few left the potential's cell as it was.", "In our tests the cohesive energies of 22 transition metals missed by 0.4 eV per atom on average, and a compound carries its elements' errors in proportion.", "The states at the Fermi level are averaged over about 0.1 eV.", "The formation energy is relative to bcc V and fcc Pd (ferromagnetic in r²SCAN, unlike the real metal; the moments lower it by about 10 meV per atom).", "r²SCAN can give a metal moments that are too large, or that the real one lacks, and can choose the wrong order."], "caution": "Some of these results are doubtful; see the notes after them.", "values": {"formation_energy_eV_per_atom": -0.159, "energy_above_hull_meV_per_atom": 4, "cohesive_energy_eV_per_atom": 4.69, "band_gap_eV": 0.0, "states_at_fermi_level_per_eV_per_atom": 0.87, "unenhanced_sommerfeld_coefficient_mJ_per_K2_per_mol_of_atoms": 2.05, "density_g_per_cm3": 7.79, "volume_Å3_per_atom": 13.82, "magnetic_order": "antiferromagnetic", "kind_of_order_is_decided_in_this_method": true, "net_moment_μB_per_formula_unit": 0.0, "dimensions_of_bonding": 3, "is_polar": false, "nearest_neighbours_Å": {"V–V": 2.4, "V–Pd": 2.68}, "neighbours": {"V": "10 V (2 at 2.40 and 8 at 2.94 Å) and 4 Pd at 2.68 Å", "Pd": "12 V at 2.68 Å [icosahedron]"}, "lowest_mixture_of_other_formulas": [{"formula": "V2Pd", "space_group": "P4/nmm", "share_of_atoms": 0.5, "formation_energy_eV_per_atom": -0.199, "structure_is_by_analogy": true}, {"formula": "V5Pd", "space_group": "C2/m", "share_of_atoms": 0.5, "formation_energy_eV_per_atom": -0.126, "structure_is_by_analogy": true}], "energy_above_that_mixture_meV_per_atom": 4}, "measured": ["Measured at an unlisted temperature: a = 4.828 Å (Vielhaber and Luo, Solid State Communications 5, 221, 1967; COD 1523039). The relaxed volume is 1.8% smaller.", "Measured: band gap 0 eV (A15, a metal, no gap).", "Measured: volume 13.96 Å³/atom (diffraction).", "Measured: volume 14.07 Å³/atom (diffraction)."], "structure": {"cell": {"a": 4.799}, "sites": [["V", "6c", 0.25, 0, 0.5], ["Pd", "2a", 0, 0, 0]], "relaxed_in": "r²SCAN", "before_relaxation": {"source": "a measured one from the Crystallography Open Database", "space_group": "Pm-3n", "cell": {"a": 4.828}, "sites": [["V", "6c", 0.25, 0, 0.5], ["Pd", "2a", 0, 0, 0]]}}, "notes_on_the_results": {"notes": ["Learned potentials relaxed some other structures of this formula and put them higher, and DFT didn't calculate them, so one may still be lower. The nearest is in space group Cmmm, and is estimated to lie about 30 meV per atom higher.", "The relaxed crystal is itself among the listed phases, one from the Materials Project, and the Materials Project or the COD lists a sample in its space group."]}, "run_times": {"relaxation_and_ground_state": ["r²SCAN single point, 15 runs (8 atoms): from 9 s (500 k-points, light settings) to 5.3 min (864 k-points, spin-polarised) on 4 vCPUs, summing to 22 min.", "r²SCAN single point, 3 runs (16 atoms, spin-polarised, light settings): from 17 s (6×6×6 k-mesh) to 39 s (250 k-points) on 16 vCPUs (Intel Xeon), summing to 78 s.", "r²SCAN relaxation, 2 runs (8 atoms, 500 k-points, spin-polarised): 16 s (4 steps) and 82 s (6 steps) on 16 vCPUs.", "r²SCAN relaxation (8 atoms, 500 k-points, spin-polarised, 4 steps): 69 s on 4 vCPUs (Intel Xeon 6975P-C).", "r²SCAN single point with band energies (8 atoms, 864 k-points, bands at 301 k-points, spin-polarised): 4.6 min on 4 vCPUs (Intel Xeon 6975P-C).", "Together these used 2.6 vCPU-hours."]}}